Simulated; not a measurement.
{"formula": "MgFeCrO4", "space_group": "Imma", "property": "a calculation that gave no result", "of": {"calculation": "magnetocrystalline anisotropy", "settings": {"functional": "r2SCAN", "self-consistent": false}}, "method": {"name": "magnetocrystalline anisotropy, for the crystal as relaxed in r²SCAN+U (U = 2.5 eV on Fe and 1 eV on Cr)", "program": "dft"}, "notes": ["The remaining notes are on the crystal's structure and ground state.", "In our tests on oxides, the gap in r²SCAN with a U missed measured ones by 0.5 eV on average, and was about as often too wide as too narrow.", "r²SCAN+U can choose the wrong magnetic order, or give one to a crystal that really has none."], "structure": {"cell": {"a": 5.944, "b": 5.956, "c": 8.386}, "sites": [["Mg", "4e", 0, 0.25, 0.6267], ["Fe", "4c", 0.25, 0.25, 0.25], ["Cr", "4a", 0, 0, 0], ["O", "8h", 0, 0.0192, 0.2378], ["O", "8i", 0.2257, 0.25, 0.0076]], "relaxed_in": "r²SCAN+U (U = 2.5 eV on Fe and 1 eV on Cr)", "starting_structure": "a calculated one from the Materials Project"}, "ground_state": {"method": "r²SCAN+U", "program": "dft", "energy_above_hull_meV_per_atom": 21, "magnetic_order": "ferrimagnetic"}, "notes_on_the_results": {"notes": ["The anisotropy is not settled, since the spins' response to spin–orbit coupling comes out unstable. An unstable response may be the method's fault, or the calculated collinear order may be no minimum."]}, "run_times": {"this_calculation": ["r²SCAN single point with force-theorem magnetic anisotropy, stopped by an error, 3 runs (14 atoms, 4×4×4 k-mesh, spin-polarised): 18 to 32 s each on 16 vCPUs (AMD EPYC), summing to 74 s."]}}